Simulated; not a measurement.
{"formula": "Zr3O", "space_group": "R32", "property": "Bader charges", "method": {"name": "r²SCAN, with Bader's analysis of the density", "program": "our DFT code", "known_error": "In our tests on over 100 crystals, our DFT code's and VASP's mean charges of an element differed by 0.01 e in the median, and by about 0.3 e at most, in perchlorates, where our DFT code's match a calculation with all the electrons."}, "notes": ["A Bader charge is not an oxidation state: in a salt it's usually smaller, and in an alloy it also counts how the atoms share the space.", "Our own script averages the atoms' charges, and gives any maximum of the density on a bond between two like atoms of a non-metal or metalloid to those atoms.", "Electrons between the atoms, as in an electride, count as an atom's unless the density has a maximum there."], "structure": {"cell": {"a": 5.654, "c": 31.167}, "sites": [["Zr", "9d", 0.3402, 0, 0], ["Zr", "9e", 0.3426, 0, 0.5], ["Zr", "18f", 0.0011, 0.6592, 0.0836], ["O", "6c", 0, 0, 0.2085], ["O", "6c", 0, 0, 0.3748]], "relaxed_in": "r²SCAN", "starting_structure": "a calculated one from the Materials Project"}, "values": {"mean_charges_e": {"Zr": 0.5, "O": -1.5}, "mean_basin_volumes_Å3": {"Zr": 20.5, "O": 10.3}}, "ground_state": {"method": "r²SCAN", "program": "our DFT code", "energy_above_hull_meV_per_atom": 0, "magnetic_order": "none"}, "run_times": {"this_property": ["Our DFT code, r²SCAN single point with Bader charges (16 atoms, 392 k-points): 46 s on 16 vCPUs (AMD EPYC)."]}}